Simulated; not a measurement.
{"formula": "VRh8", "space_group": "I4/mmm", "property": "orbital make-up of the electronic states", "method": {"name": "r²SCAN, with Löwdin's projections of the states", "program": "our DFT code", "known_error": "In our tests on 61 crystals, our DFT code and VASP agreed within 0.05 eV on a centre and 1 point on a share nine times in ten, but another choice of orbitals often changes a share by 10 to 60% of itself, and typically moves a centre by 0.1 eV, or by 0.3 for an early metal's d and 0.7 for a metal's p."}, "notes": ["Our DFT code projects the states on free atoms' orbitals, made orthogonal by Löwdin's method, and our own script averages over energy, so counts and shares are approximate.", "A shell's centre is the mean energy of the middle 80% of its filled states, over all its element's atoms, and its marks are the means around their 10% and 90% points. Its count includes its share of the bonds, so a formally empty shell has one too.", "Energies are from the Fermi level, and states are counted down to −12 eV, or −17 for V 3d. A shell may have gaps between its marks, so its centre is a mean and needn't be a level. Weight in a distant band can pull a mark far out, and the centre too.", "Densities of states are of both spins, and are converged to about 5%, except beside narrow peaks and in dips. Those at the Fermi level are averaged over about 0.1 eV, so beside a steep edge they take in its tail.", "The rest of the states lies in shells that aren't named, such as most elements' outer s, or in no orbital, as between the atoms. Most metals' empty p shells aren't projected on, so their neighbours' counts and shares take in part of that weight."], "values": {"filled_shells": {"V 3d": {"electrons_per_atom": 3.7, "centre_eV": -2.28, "lower_mark_eV": -5.0, "upper_mark_eV": -0.5}, "Rh 4d": {"electrons_per_atom": 8.2, "centre_eV": -3.01, "lower_mark_eV": -5.3, "upper_mark_eV": -0.7}}, "states_at_the_fermi_level_per_eV_per_atom": 0.94, "mean_states_per_eV_per_atom_in_ranges_from_the_fermi_level": {"−1.5 to 0 eV": 1.34, "−0.3 to 0 eV": 1.19, "0 to 0.3 eV": 0.95, "0 to 1.5 eV": 1.08}, "shares_at_the_fermi_level_percent": {"Rh 4d": 85, "V 3d": 7, "the rest": 8}, "states_at_the_fermi_level_per_eV_per_atom_of_its_element": {"V 3d": 0.57, "Rh 4d": 0.9}}, "structure": {"cell": {"a": 8.051, "c": 3.779}, "sites": [["V", "2a", 0, 0, 0], ["Rh", "8h", 0.3383, 0.3383, 0], ["Rh", "8i", 0.3303, 0, 0]], "relaxed_in": "r²SCAN", "starting_structure": "a calculated one, made by putting other elements into a structure from the Materials Project or the Crystallography Open Database and relaxing it with the learned potential PET-OMat"}, "ground_state": {"method": "r²SCAN", "program": "our DFT code", "energy_above_hull_meV_per_atom": 3, "magnetic_order": "none"}, "notes_on_the_results": {"notes": ["Within 1.5 eV of the Fermi level the density of states, per eV and atom and averaged over about 0.1 eV, is highest (1.74) at +1.40 eV. Within 1.5 eV of the Fermi level it is lowest (0.76) at +0.45 eV."]}, "run_times": {"this_property": ["Our DFT code, r²SCAN single point with density of states (9 atoms, 10×10×10 k-mesh, 19×19×19 k-mesh for the density of states): 38 s on 16 vCPUs (AMD EPYC)."]}}